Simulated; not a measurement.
{"formula": "ScPdSb", "space_group": "F-43m", "property": "quasiparticle band gap", "method": {"name": "G₀W₀ from r²SCAN with the DFT code's correction for the incomplete basis, without phonons or spin–orbit coupling, but for the values that name the coupling", "program": "The DFT code, with the basis correction from", "known_error": "In our tests on 13 compounds of Ru, Pd, Os, Ir or Pt, G₀W₀ from r²SCAN with the basis correction and the self-energy's diagonal alone missed 8 measured band gaps by 0.1 eV on average (by 13% in the median) and by 0.3 at worst, and was too wide in 5 and too narrow in 3. It lay from 0.12 eV below to 0.54 eV above the 5 measured optical gaps, which excitons can lower, and differed from them by 10% in the median. Spin–orbit coupling was included in those tests."}, "notes": ["For the gap with spin–orbit coupling, each band edge is moved as the coupling moves it in r²SCAN.", "Coordinates of k are in the reciprocal axes of the conventional cell."], "structure": {"cell": {"a": 6.342}, "sites": [["Sc", "4a", 0, 0, 0], ["Pd", "4c", 0.25, 0.25, 0.25], ["Sb", "4b", 0.5, 0.5, 0.5]], "relaxed_in": "r²SCAN", "starting_structure": "a calculated one from the Materials Project"}, "values": {"band_gap_eV": 0.39, "gap_type": "indirect", "valence_top_at": "Γ", "conduction_bottom_at": "X", "least_direct_gap_eV": 1.25, "least_direct_gap_at": "near k = (0.15, 0.05, 0.01)", "numerical_error_eV": 0.25, "quasiparticle_weight_at_valence_top": 0.74, "quasiparticle_weight_at_conduction_bottom": 0.74, "gap_between_the_same_states_in_r²SCAN_eV": 0.33, "gap_between_the_same_states_with_bare_exchange_eV": null, "band_gap_with_spin_orbit_eV": 0.33, "least_direct_gap_with_spin_orbit_eV": 1.21}, "measured": ["Measured: band gap 0.23 eV."], "ground_state": {"method": "r²SCAN", "program": "dft", "energy_above_hull_meV_per_atom": 0, "band_gap_eV": 0.33, "band_gap_with_spin_orbit_eV": 0.27, "magnetic_order": "none"}, "notes_on_the_results": {"notes": ["On 343 k-points, with the screening and the empty bands cut off at 100 eV, G₀W₀'s gap is an unconverged 0.52 eV between the final edge states. Extrapolating the mesh, from 128 and 343 points, changes that by −0.01 eV. The DFT code's own correction for the incomplete basis, taken from two further runs on that finer mesh, one without it and one with it and with the program's own choice of bands and screening cutoff, changes it by −0.12 eV. An edge lies between the mesh's points, where the correction is interpolated. The numerical error is about ±0.25 eV, mostly from the basis. The basis's share of that error isn't measured for this crystal, but is taken as 40% of the correction, and at least 0.25 eV.", "An edge lies at a k-point that only the coarser mesh has, so the gap with bare exchange isn't given.", "The compact d levels of Pd converge very slowly with the basis in GW, so where they form a band edge, the gap rests on the DFT code's correction for that basis, and may be off by a few tenths of an eV. Its accuracy isn't established for Pd, where the error may be larger.", "As is usual, this G₀W₀ takes only the self-energy's diagonal, and linearises the quasiparticle equation. The weights Z are from the runs without the basis correction.", "The DFT code gives the quasiparticle levels and their correction for the basis, and our own scripts extrapolate them in k-points and interpolate them onto a denser mesh of k-points."]}, "run_times": {"this_property": ["G₀W₀@r²SCAN quasiparticle energies with their ground state, 2 runs (3 atoms, 167 bands, 100 eV screening cutoff): 9 s (128 k-points) and 25 s (7×7×7 k-mesh) on 4 vCPUs (AMD EPYC).", "r²SCAN single point with band energies, 2 runs (3 atoms, 7×7×7 k-mesh): 6 s (bands at 2 k-points) and 7 s (bands at 24 k-points) on 4 vCPUs (AMD EPYC).", "G₀W₀@r²SCAN quasiparticle energies without the basis correction, with their ground state (3 atoms, 7×7×7 k-mesh, 167 bands, 100 eV screening cutoff): 52 s on 4 vCPUs (Intel Xeon).", "G₀W₀@r²SCAN quasiparticle energies with the basis correction, with their ground state (3 atoms, 7×7×7 k-mesh, 121 bands, 100 eV screening cutoff): 42 s on 4 vCPUs (Intel Xeon).", "r²SCAN+SOC single point with band energies (3 atoms, 6×6×6 k-mesh, with a search for the band edges over many further k-points): 10 s on 4 vCPUs (AMD EPYC).", "Together these used 10 vCPU-minutes."]}}